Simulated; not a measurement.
{"formula": "Sr3Ga2Al4", "space_group": "C2/m", "property": "relaxed structure and formation energy", "method": {"name": "r²SCAN", "program": "dft", "known_error": "On alloys and other crystals with few anions or none in our tests, it missed measured formation enthalpies by 0.05 eV per atom and volumes by 1.5% on average. Its competing phases and elements may have used any of our builds. Put on one zero, their energies agreed within 0.13 meV per atom in nine of ten, but about one magnetic run in fifty ended in another state."}, "notes": ["A learned potential took the relaxation's first steps, and DFT finished it. No distortion of lower symmetry was looked for, except any that an order of spins or orbitals brings, so the crystal may be unstable against one.", "The hull is built from a list of measured and predicted phases of these elements, in the same method. Most of those were relaxed by a learned potential and then loosely by DFT, which in a few left the potential's cell as it was.", "The states at the Fermi level are averaged over about 0.1 eV.", "A label such as Sr1 counts that element's sites, in the structure's order.", "The formation energy is relative to fcc Sr (ferromagnetic in r²SCAN, unlike the real metal; the moments lower that metal by about 8 meV per Sr atom), α-Ga and fcc Al.", "Our list of phases has no other structure of this formula, so none was compared."], "values": {"formation_energy_eV_per_atom": -0.355, "energy_above_hull_meV_per_atom": 51, "cohesive_energy_eV_per_atom": 3.18, "band_gap_eV": 0.0, "states_at_fermi_level_per_eV_per_atom": 0.34, "unenhanced_sommerfeld_coefficient_mJ_per_K2_per_mol_of_atoms": 0.81, "density_g_per_cm3": 3.67, "volume_Å3_per_atom": 25.66, "magnetic_order": "none", "dimensions_of_bonding": 3, "is_polar": false, "nearest_neighbours_Å": {"Ga–Al": 2.63, "Sr–Al": 3.22}, "neighbours": {"Sr1": "8 Al (2 at 3.31, 4 at 3.39 and 2 at 3.79 Å) and 4 Ga at 3.85 Å", "Sr2": "8 Al at 3.22 to 3.51 Å, 4 Ga (2 at 3.27, 1 at 3.38 and 1 at 3.39 Å) and 1 Sr at 3.91 Å", "Ga": "4 Al (1 at 2.63, 2 at 2.67 and 1 at 2.97 Å) and 6 Sr (4 at 3.27 to 3.39 and 2 at 3.85 Å)", "Al1": "3 Ga (2 at 2.67 and 1 at 2.97 Å), 1 Al at 2.96 Å and 6 Sr at 3.22 to 3.79 Å", "Al2": "1 Ga at 2.63 Å, 2 Al at 2.69 Å and 6 Sr (2 at 3.31, 2 at 3.38 and 2 at 3.39 Å)"}, "lowest_mixture_of_other_formulas": [{"formula": "SrGaAl", "space_group": "P-6m2", "share_of_atoms": 0.667, "formation_energy_eV_per_atom": -0.458, "structure_is_from": "the Materials Project"}, {"formula": "SrAl2", "space_group": "Imma", "share_of_atoms": 0.333, "formation_energy_eV_per_atom": -0.3, "structure_is_from": "the Materials Project"}], "energy_above_that_mixture_meV_per_atom": 51}, "structure": {"cell": {"a": 11.372, "b": 4.625, "c": 9.066, "beta": 104.42}, "sites": [["Sr", "2a", 0, 0, 0], ["Sr", "4i", 0.3676, 0, 0.3152], ["Ga", "4i", 0.3334, 0, 0.6756], ["Al", "4i", 0.1049, 0, 0.4311], ["Al", "4i", 0.2748, 0, 0.9386]], "relaxed_in": "r²SCAN", "before_relaxation": {"source": "a calculated one from the Alexandria database", "space_group": "C2/m", "cell": {"a": 11.398, "b": 4.655, "c": 9.066, "beta": 104.74}, "sites": [["Sr", "2a", 0, 0, 0], ["Sr", "4i", 0.3664, 0, 0.3155], ["Ga", "4i", 0.3347, 0, 0.6753], ["Al", "4i", 0.1011, 0, 0.4288], ["Al", "4i", 0.2745, 0, 0.9385]]}}, "notes_on_the_results": {"notes": ["No moments survive from a start with parallel spins."]}, "run_times": {"relaxation_and_ground_state": ["The learned potential PET-MAD, first guess at the structure, which DFT may not use (9 atoms): 13 s on 4 vCPUs (AMD EPYC).", "r²SCAN single point, 2 runs (9 atoms): 10 s (162 k-points, light settings) and 13 s (50 k-points, spin-polarised) on 4 vCPUs (AMD EPYC).", "r²SCAN single point, 2 runs (9 atoms): 8 s (162 k-points, spin-polarised, light settings) and 11 s (450 k-points) on 16 vCPUs (AMD EPYC).", "r²SCAN relaxation (9 atoms, 192 k-points, 5 steps): 10 s on 16 vCPUs (AMD EPYC).", "r²SCAN single point with band energies (9 atoms, 200 k-points, bands at 282 k-points): 11 s on 16 vCPUs (AMD EPYC).", "Together these used 13 vCPU-minutes."]}}